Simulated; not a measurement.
{"formula": "SiO2", "space_group": "C2/c", "property": "refractive index and optical absorption", "method": {"name": "r²SCAN by independent particles, moved to HSE06's gap, without excitons, local fields, phonons or spin–orbit coupling", "program": "dft", "known_error": "In our tests on 54 crystals with direct gaps over 1.2 eV, it missed the refractive index measured below the gap by 3% on average, while Abbe numbers were about a quarter too high, and absorption near the edge was often only half the measured."}, "notes": ["The onsets share the error of HSE06's gap. In our tests on 19 crystals other than halides to which it gave over 6 eV, HSE06 missed the measured gap, mostly an edge of absorption, by 0.65 eV on average, and was usually too narrow.", "The remaining notes are on the crystal's structure and ground state.", "The measured crystal that matches it was made under high pressure, and may be only metastable at normal pressure.", "A real form can lie above another if it is made at high pressure or temperature. DFT can also misrank two forms, as r²SCAN puts rutile above anatase, and hcp Co above bcc.", "The gap in r²SCAN is typically 20 to 30% too narrow, by our tests."], "caution": "The crystal's structure or ground state is in some doubt; see the notes after the results.", "structure": {"cell": {"a": 7.148, "b": 12.396, "c": 7.134, "beta": 119.56}, "sites": [["Si", "8f", 0.1822, 0.1415, 0.0725], ["Si", "8f", 0.216, 0.4081, 0.4588], ["O", "4c", 0.25, 0.25, 0], ["O", "4e", 0, 0.3659, 0.25], ["O", "8f", 0.0759, 0.1261, 0.5606], ["O", "8f", 0.209, 0.4617, 0.977], ["O", "8f", 0.2343, 0.3536, 0.6721]], "relaxed_in": "r²SCAN", "starting_structure": "a measured one from the Crystallography Open Database"}, "values": {"refractive_index_at_long_wavelengths": 1.57, "electronic_permittivity": 2.46, "refractive_index_at_589_nm": 1.58, "birefringence_at_long_wavelengths": 0.004, "birefringence_at_589_nm": 0.004, "abbe_number": 93, "onset_of_direct_absorption_at_1_per_μm_eV": 9.06, "onset_above_band_gap_eV": 1.36, "onset_of_direct_absorption_at_10_per_μm_eV": 9.45, "direct_absorption_at_589_nm_per_μm": 0, "efficiency_of_an_ideal_solar_cell_0.5_μm_thick_by_direct_absorption_percent": 0.0}, "measured": ["The measured refractive index is 1.594, for visible light polarised along b (assessed by Fleischer et al., U.S. Geological Survey Bulletin 1627, 1984). In this crystal's measurements the axes have been renamed where needed, so that a, b and c should be those of about 7.14, 12.37 and 7.12 Å. The papers and the calculated cell may name them otherwise.", "An index that is measured with visible or near-infrared light lies above its long-wavelength limit, and the more so the nearer the light is to the gap.", "Measured on SiO2 (phase not stated): electronic permittivity 2.3 (from n squared).", "Measured on SiO2 (amorphous): electronic permittivity 2.13.", "Measured: refractive index 1.599 (coesite, monoclinic, at 589 nm).", "Measured: refractive index 1.6 (coesite, at 589 nm).", "Measured: size of the birefringence 0.01 (coesite, single crystal, at 589 nm).", "Measured: size of the birefringence 0.005 (coesite, at 589 nm)."], "ground_state": {"method": "r²SCAN", "program": "dft", "energy_above_hull_meV_per_atom": 14, "magnetic_order": "none"}, "notes_on_the_results": {"notes": ["Every transition is moved up by 1.19 eV, which makes the least direct gap 7.90 eV, as in HSE06. The band gap in HSE06 is 7.71 eV, and without phonons nothing is absorbed between the two.", "The transition across r²SCAN's least direct gap, at Γ, is forbidden or nearly so: its Kane energy 2|p|²/m is under 0.01 eV. The first transition at that point whose mean Kane energy is 1 eV or more lies 1.25 eV higher.", "Direct absorption that is under 1 per μm, but can still matter in a thick piece, begins at the least direct gap of 7.90 eV.", "Some polarisation reaches 1 per μm at 9.03 eV, and at 9.12 eV all of them do, a spread of 0.09 eV. The first polarisation lies along b and the last at 49° from c, 90° apart.", "Up to 15 eV, the mean ε₂, smoothed, has a peak of 3.7 at 12.1 eV.", "The remaining notes are on the crystal's structure and ground state.", "The crystal lies 14 meV per atom above another structure of this formula, a measured one (COD 9005017) in space group P3_221."]}, "run_times": {"this_property": ["HSE06 single point with band energies (24 atoms, 3×3×3 k-mesh, bands at 1 k-point): 18 s on 16 vCPUs (Intel Xeon).", "r²SCAN single point with independent-particle optics, 2 runs (24 atoms, 4×4×4 k-mesh): 26 s (1 k-point for the optics, 49 empty bands) and 10 min (72 empty bands) on 4 vCPUs.", "Together these used 47 vCPU-minutes."]}}